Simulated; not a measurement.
{"formula": "TlBiTe2", "space_group": "R-3m", "property": "point defect", "of": {"defect": "Te vacancy"}, "method": {"name": "HSE06 supercell at one k-point, with the atoms held where r²SCAN+rVV10 left them after a search in PBEsol, and corrected for its size", "program": "VASP 6.6.1, with our DFT code for the band gap and the permittivities, and pydefect 0.10.1 for the correction", "known_error": "Seven anion vacancies' levels were 0.5 eV from measured ones on average."}, "notes": ["Charges from +2 to −4 were calculated, in a supercell of 48 atoms whose images lie 12.2 Å apart. There, at one mean-value k-point, away from Γ, VASP relaxed 22 defect structures with PBEsol, and then, with r²SCAN+rVV10, the best at each charge that the defect held. A relaxation stops, often at its first step in the second functional, once it is predicted to gain under 4 meV more in the first or 8 meV in the second, and that gain is counted. One that runs out of steps may have up to 50 meV left. The size correction (after Kumagai and Oba) uses a static permittivity of 65 to 114 by axis.", "The remaining notes are on the crystal's structure and ground state.", "Without spin–orbit coupling, the gap in r²SCAN+rVV10 of a compound of Pb, Bi or Po can be far wider than the real one, as it is in PbTe and Bi₂Te₃.", "With spin–orbit coupling a gap in r²SCAN+rVV10 is usually too narrow, so it needn't be nearer the real one than the gap without."], "caution": "Some of these results are doubtful; see the notes after them.", "values": {"host_band_gap_eV": 0.67, "stable_charges": [2, 0, -2], "further_charges_may_be_stable": true, "transition_levels": [{"charges": "+2/0", "above_valence_band_eV": 0.58, "below_conduction_band_eV": 0.09}, {"charges": "0/-2", "above_valence_band_eV": 0.58, "below_conduction_band_eV": 0.08}]}, "structure": {"cell": {"a": 4.522, "c": 23.504}, "sites": [["Tl", "3a", 0, 0, 0], ["Bi", "3b", 0, 0, 0.5], ["Te", "6c", 0, 0, 0.242]], "relaxed_in": "r²SCAN+rVV10", "starting_structure": "a calculated one from the Materials Project"}, "ground_state": {"method": "r²SCAN+rVV10", "program": "our DFT code", "energy_above_hull_meV_per_atom": 0, "magnetic_order": "none"}, "notes_on_the_results": {"notes": ["VASP then ran HSE06 on seven of the defect's structures and on the perfect cell, with the atoms held. Those are the states that were stable in r²SCAN or might become so, and the hybrid hasn't tested any other charge. The valence-band top is the perfect cell's highest level, moved by r²SCAN's step from its k-point to the true top, and the gap of 0.7 eV is HSE06's by our DFT code. Spin–orbit coupling is left out, and may narrow that gap by up to about 1 eV.", "The study in r²SCAN has these doubts. A charge more negative than −2 would be unusual for this defect, and isn't counted. Whether a charge more negative than −2 is stable isn't known, since that turns on an energy that this method can't give. The hybrid ran only on its structures, so a level beside a charge of −4 isn't settled here either.", "As the Fermi level rises through the gap, the defect's charge seems to go from +2 to 0, then −2, then −4. (+2/0) lies 0.58 eV above the valence-band top and 0.09 eV below the conduction-band bottom. It takes more than one electron at once, but there the charge +1 lies 0.08 eV higher by a hydrogen-like estimate, so near that a negative U isn't shown. (0/−2) lies 0.58 eV above the valence-band top and 0.08 eV below the conduction-band bottom. It takes more than one electron at once (negative U), and there the charge −1 lies 0.26 eV higher. (−2/−4) isn't settled, and came out 0.62 eV above the valence-band top and 0.05 eV below the conduction-band bottom. It takes more than one electron at once, but there the charge −3 lies 0.08 eV higher, so near that a negative U isn't shown.", "Counting from the valence-band top, the study from r²SCAN+rVV10's energies, in the same gap, has (+2/0) at 0.43 eV; (0/−2) at 0.52 eV; (−2/−4) at 0.54 eV. Not all of that study's levels are settled.", "At a charge of +2, its 3 nearest Bi (at first 3.15 Å away) move about 0.2 Å outwards, and its 3 nearest Tl (at first 3.38 Å away) move about 0.05 Å inwards. At a charge of 0, its 3 nearest Bi (at first 3.15 Å away) move about 0.25 Å inwards, and its 3 nearest Tl (at first 3.38 Å away) move by under 0.05 Å on average. At a charge of −2, one Bi atom nearby moves 2.0 Å towards the site, and then has 1 Te at 2.99 Å, 2 Bi at 3.12 to 3.17 Å and 1 Tl at 3.43 Å. At a charge of −4, one Bi atom nearby moves 2.5 Å, into the empty site, and then has 2 Bi at 3.05 to 3.10 Å and 3 Tl at 3.31 to 3.39 Å.", "That near the conduction-band bottom, and at so high a charge, (0/−2) and (−2/−4) may not lie in the gap at all, given the error of the correction for the cell's size. At a charge of −4 the defect has more electrons than its kind usually holds. The extra electrons may be trapped on the host's atoms beside it, and no run shows whether they would be lower if trapped far away.", "At a charge of −4 it has in effect become Bi on Te's site beside a vacancy of Bi. No barrier to that change was calculated, so a plain vacancy may persist, with other levels. Only the nearest neighbours are listed, so longer bonds may be left out."]}, "run_times": {"this_property": ["Our DFT code, r²SCAN single point, 2 runs (4 atoms): 7 s (64 k-points) and 10 s (256 k-points) on 4 vCPUs (AMD EPYC).", "Our DFT code, r²SCAN single point with band energies, 3 runs (4 atoms, 196 k-points): from 5 s (bands at 11 k-points) to 15 s (bands at 98 k-points) on 4 vCPUs (AMD EPYC), summing to 27 s.", "Our DFT code, HSE06 single point with band energies (4 atoms, 108 k-points, bands at 2 k-points): 33 s on 16 vCPUs (AMD EPYC).", "Our DFT code, r²SCAN single point with band energies (4 atoms, 196 k-points, bands at 4 k-points): 8 s on 4 vCPUs (Intel Xeon 6975P-C).", "Our DFT code, r²SCAN DFPT Γ-point phonons, permittivity and Born charges with their ground state (4 atoms, 256 k-points, further k-points of its own for the field's response): 3.3 min on 4 vCPUs (Intel Xeon Platinum 8175M).", "pydefect, finite-size charge corrections, 30 runs: 2 to 3 s each on 4 vCPUs, summing to 76 s.", "Its runs, timed or not, include those on the perfect crystal, and the semilocal search for the defect's structures."]}}